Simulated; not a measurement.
{"formula": "SnF4", "space_group": "I4/mmm", "property": "a structure, formation energy and energy above competing phases from up to four learned potentials", "method": {"name": "a look by learned potentials, starting from the crystal as relaxed in r²SCAN+rVV10", "program": "UPET 0.3.1; MACE 0.3.16; ASE 3.30", "run_in": "the learned potential PET-MAD", "as_run": ["Learned potentials relaxed the crystal again, with its symmetry kept, so the structure and all values here come from their relaxations and not from DFT's. They give no moments and no gap. This is PET-MAD's structure."], "in_general": "Up to four learned potentials, and not DFT, relax the crystal, its elements and its likeliest competing phases: PET-MAD 1.6 and PET-OMATPES, which learned r²SCAN, and PET-OMat and MACE-MPA-0, which learned PBE. The first that suits it gives the values. None has dispersion or tells magnetic orders apart. For nine in ten dense, nonmagnetic crystals, volume was within 1% of r²SCAN's, and energy above competing phases within 25 meV per atom. ASE relaxes each structure, and our own scripts compare their energies. A gas is taken as a solid, with a fixed correction to r²SCAN's gas in the potentials that learned that functional.", "caveats": ["This crystal's bonds form no network in three dimensions. If its parts are held together only weakly, the volume can be far off, since the energy then changes little with the gaps between them and no potential has dispersion."]}, "notes": ["potential | learned from | space group | volume (Å³ per atom) | formation energy (eV per atom) | height above the lowest mixture (meV per atom)", "Fixed settings of the potentials' relaxations of a crystal and its competing phases, unless a run says otherwise: BFGS moves the atoms and the cell together, in steps of up to 0.15 Å, until the forces are under 0.003 eV/Å or ten energies in a row lie within 0.04 meV per atom. It stops after 300 steps, or fewer in a cell of over 20 atoms, and has then settled only if its energy moved by under 2 meV per atom in the last fifth of those steps."], "caution": "Some of these results are doubtful; see the notes after them.", "structure": {"cell": {"a": 4.062, "c": 7.67}, "sites": [["Sn", "2a", 0, 0, 0], ["F", "4c", 0, 0.5, 0], ["F", "4e", 0, 0, 0.2462]], "relaxed_in": "r²SCAN+rVV10", "starting_structure": "a measured one from the Crystallography Open Database"}, "values": {"volume_in_a_learned_potential_at_its_own_relaxed_structure_in_Å³_per_atom": 13.24, "formation_energy_in_a_learned_potential_at_its_own_relaxed_structures_in_eV_per_atom": -2.619, "energy_above_competing_phases_in_a_learned_potential_at_its_own_relaxed_structures_in_meV_per_atom": -530}, "notes_on_the_results": {"notes": ["Learned potentials relaxed the crystal again, with its symmetry kept, so the structure and all values here come from their relaxations and not from DFT's. They give no moments and no gap. This is PET-MAD's structure.", "Relaxed SnF₄: space group I4/mmm, 5 atoms in the primitive cell, 13.24 Å³ per atom, 4.89 g/cm³", "{\"group\": \"I4/mmm\", \"cell\": {\"a\": 4.084, \"c\": 7.936}, \"sites\": [[\"Sn\", \"2a\", 0, 0, 0], [\"F\", \"4c\", 0, 0.5, 0], [\"F\", \"4e\", 0, 0, 0.2381]]}", "Neighbours: Sn has 6 F (2 at 1.89 and 4 at 2.04 Å) [SnF₆ octahedron]. F1 has 2 Sn at 2.04 Å (180° apart). F2 has 1 Sn at 1.89 Å.", "The strongest bonds, judged by their lengths, form layers, and the shortest contact between those is F–F at 2.89 Å.", "PET-MAD | r²SCAN | I4/mmm | 13.24 | −2.619 | −530", "PET-OMATPES | r²SCAN | I4/mmm | 12.90 | −2.606 | −528", "PET-OMat | PBE | I4/mmm | 14.87 | −2.343 | −417", "MACE-MPA-0 | PBE | I4/mmm | 15.15 | −2.339 | −404", "Each potential's energies are on its own scale. It relaxed the elements too, and the listed phases that were likeliest to compete: 3 compounds of other formulas. In PET-MAD the energy above these competing phases is −530 meV per atom, which is the height above the mixture.", "In PET-MAD and PET-OMATPES, the lowest mixture is 80% SnF₃ (structure by analogy, space group C2/c) and 20% elemental F (based on a solid in space group Cmce, relaxed from C2/c), by atoms. In PET-OMat, it is 80% SnF₃ (structure by analogy, space group C2/c) and 20% elemental F (based on a solid in space group C2/m, relaxed from C2/c), by atoms. In MACE-MPA-0, it is 80% SnF₃ (structure by analogy, space group C2/c) and 20% elemental F (based on a solid in space group C2/c), by atoms.", "In PET-OMat and MACE-MPA-0, which learned PBE, the volume is at least 12% larger than in PET-MAD and PET-OMATPES, which learned r²SCAN, where about 2% is usual. This crystal's bonds form no network in three dimensions. If its parts are held together only weakly, the volume can be far off, since the energy then changes little with the gaps between them and no potential has dispersion.", "Relaxing the crystal took 11 steps in PET-MAD, 12 steps in PET-OMATPES (from PET-MAD's result), 13 steps in PET-OMat and 15 steps in MACE-MPA-0."]}, "run_times": {"this_calculation": ["The learned potentials MACE-MPA-0, PET-MAD, PET-OMat and PET-OMATPES, relaxation in each, 8 runs: from 14 s (5 atoms) to 33 s (16 atoms) on 4 vCPUs (AMD EPYC), summing to 3.1 min."]}}